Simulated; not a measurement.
{"formula": "Na3OsO4(OH)2", "space_group": "P2_1/m", "property": "a calculation that gave no result", "of": {"calculation": "Bader's analysis"}, "method": {"name": "Bader's analysis, for the crystal as relaxed in r²SCAN", "program": "dft"}, "notes": ["The remaining notes are on the crystal's structure and ground state.", "The magnetic orders were compared without spin–orbit coupling, which is strong on Os, and can change which is lowest.", "r²SCAN can choose the wrong magnetic order, or give one to a crystal that really has none."], "caution": "The crystal's structure or ground state is in some doubt; see the notes after the results.", "structure": {"cell": {"a": 5.72, "b": 9.213, "c": 5.906, "beta": 118.01}, "sites": [["Na", "2e", 0.0179, 0.25, 0.4799], ["Na", "4f", 0.4542, 0.0726, 0.2492], ["Os", "2e", 0.7824, 0.25, 0.8789], ["O", "2e", 0.1322, 0.25, 0.0166], ["O", "2e", 0.4634, 0.25, 0.6077], ["O", "4f", 0.1776, 0.5821, 0.3541], ["O", "4f", 0.2572, 0.6085, 0.9283], ["H", "4f", 0.0149, 0.5288, 0.2505]], "relaxed_in": "r²SCAN", "starting_structure": "a measured one from the Crystallography Open Database"}, "ground_state": {"method": "r²SCAN", "program": "dft", "energy_above_hull_meV_per_atom": 0, "magnetic_order": "antiferromagnetic"}, "notes_on_the_results": {"notes": ["The DFT code has no result, since this run didn't finish.", "The remaining notes are on the crystal's structure and ground state.", "Without a U, the gap in r²SCAN of a compound with moments on an open d shell can be several times too narrow."]}, "run_times": {"this_calculation": ["r²SCAN single point with Bader charges, stopped by an error, 3 runs (48 atoms, 72 k-points, spin-polarised): 2.5 to 6.6 min each on 16 vCPUs (AMD EPYC), summing to 12 min."]}}